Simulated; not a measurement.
{"molecule": "RuF3(NH2)", "what": "The cross section and rate for the ionisation of amidotrifluororuthenium by electrons, with its polarisability, in the gas", "formula": "H2F3NRu", "ligands": {"NH2": "amido"}, "about": "Each species is calculated as one molecule in vacuum, in its lowest form found. Molecules are chosen to fill series, and some have never been made.", "series": ["The ions of MF3(NH2), in the gas", "The ions of RuF3X, in the gas", "The ions of RuFₙ(NH2), in the gas"], "method": {"structure": "The lowest form found of the neutral, a quintet, from starts that the learned potential OrbMol-v2 proposed. It was relaxed in ωB97X-D3(BJ), in PySCF.", "cross_section": "The binary-encounter-Bethe (BEB) model of Kim and Rudd (Phys. Rev. A 50, 3954), a formula with no fitted constant, on the binding and kinetic energies of Hartree–Fock orbitals from PySCF 2.15.1. Those are in def2-TZVP. The level with the largest share (41%) of the orbital that ωB97X-D3(BJ)'s ion lacks is moved to ωB97M-V's vertical ionisation energy, as is any that lies above that, and the others keep Hartree–Fock's energies, which are often too deep. The rates depend strongly on those levels, so they're rougher than the peak. It's the total over all the ions that a collision gives, but leaves out excitation followed by autoionisation. Orbitals of like energies are listed together. Atoms beyond Ne have that basis uncontracted, and SBKJC core potentials, after Huo and Kim (Chem. Phys. Lett. 319, 576). Ionisation from those cores is left out.", "on_G₀W₀'s_levels": "The same sum, on ωB97X-D3(BJ)'s orbitals in that basis, with their binding energies from PySCF's G₀W₀ (density-fitted, by analytic continuation), and with no level moved. Each estimates a band of the photoelectron spectrum, without spin–orbit coupling, though beyond about 20 eV a real band often breaks up into satellites. Levels that DFT puts deeper than 40 eV only keep DFT's energies, and are marked so. A level's make-up is Löwdin's, in the free atoms' orbitals. Each spin has levels of its own, which only roughly stand for the ion's multiplets.", "dipole_and_polarisability": "ωB97M-V without its VV10 term, in PySCF, with all electrons in x2c-TZVPPall and diffuse functions. The polarisability is the electronic part alone, from the dipole in small static fields."}, "checks_against_measurements": ["On 1 measured peak cross section of a transition metal's compound, BEB on Hartree–Fock's levels is off by 0.30 Å² (2.0%), but that is too few to judge. BEB on G₀W₀'s levels is off by 9.7%.", "The rates, and the cross sections away from the peak, aren't checked.", "On 23 measured first photoelectron bands of transition metals' compounds (mostly closed shells), G₀W₀ is off by a mean of 0.25 eV (2.6%) and at most 0.7 eV, which passes the limit of 5% that was set beforehand. Their deeper levels aren't checked.", "On 16 measured polarisabilities (of hydrides, halides, three metallocenes and OsO4), ωB97M-V is off by a mean of 0.31 Å³ (3.6%), which passes the limit of 6% that was set beforehand, as do its trends. It had no case like this one, so this counts as unchecked."], "doubts": ["Some of these results are doubtful; see the notes after them."], "vertical_ionisation_energy_eV": {"ωB97M-V": 10.44, "PBE0-D3(BJ)": 10.31, "r²SCAN-D4": 10.03, "B2GP-PLYP-D3(BJ)": 10.4, "CCSD(T)": 10.41}, "Hartree–Fock_orbitals_[binding_eV,kinetic_eV,electrons]": [[12.2, 71.3, 1], [13.7, 85.3, 1], [14.2, 73.9, 1], [14.2, 91.6, 1], [14.6, 88.5, 2], [15.2, 79.5, 1], [15.5, 88.5, 1], [15.8, 74.9, 2], [16.0, 75.8, 1], [16.3, 69.2, 1, "moved to the ionisation energy"], [16.3, 83.3, 3], [16.5, 76.2, 1], [17.0, 79.2, 3], [18.3, 64.8, 1], [18.9, 55.7, 1], [19.2, 65.9, 2], [19.6, 73.7, 2], [20.0, 55.8, 1], [21.1, 37.4, 1], [22.2, 43.9, 1], [32.0, 51.0, 1], [35.1, 55.2, 1], [39.9, 105.5, 2], [41.1, 106.5, 3], [41.8, 104.4, 1], [60.4, 60.9, 2], [61.5, 60.1, 1], [67.7, 60.6, 3], [89.0, 37.7, 1], [94.6, 37.6, 1], [427.0, 601.9, 2], [713.7, 1013.4, 6]], "BEB_cross_section_Å²": {"12 eV": 0.056, "15 eV": 0.289, "20 eV": 1.53, "30 eV": 4.4, "50 eV": 7.44, "70 eV": 8.69, "100 eV": 9.26, "200 eV": 8.42, "500 eV": 5.53, "1000 eV": 3.51}, "its_peak": {"eV": 110, "Å²": 9.28}, "BEB_rate_coefficient_for_Maxwellian_electrons_m³_per_s": {"kT = 2 eV": {"value": 5.4e-17, "with_the_methods'_highest_and_lowest_ionisation_energies": [5.4e-17, 6.2e-17]}, "kT = 3 eV": {"value": 6.3e-16, "with_the_methods'_highest_and_lowest_ionisation_energies": [6.3e-16, 6.7e-16]}, "kT = 5 eV": {"value": 5.9e-15, "with_the_methods'_highest_and_lowest_ionisation_energies": [5.9e-15, 6.1e-15]}, "kT = 10 eV": {"value": 4.2e-14, "with_the_methods'_highest_and_lowest_ionisation_energies": [4.2e-14, 4.3e-14]}}, "on_G₀W₀'s_levels": {"G₀W₀_levels_[binding_eV,kinetic_eV,electrons,make-up]": [[11.0, 72.2, 1, "51% N 2p, 31% Ru 4d"], [11.2, 61.4, 1, "42% N 2p, 31% F 2p"], [11.8, 93.0, 1, "53% F 2p, 44% Ru 4d"], [12.3, 93.4, 1, "53% F 2p, 46% Ru 4d"], [12.5, 68.9, 1, "56% Ru 4d, 28% F 2p"], [12.9, 87.8, 1, "99% F 2p"], [13.3, 71.6, 1, "60% F 2p, 35% N 2p"], [13.4, 79.2, 1, "72% F 2p, 21% N 2p"], [13.7, 90.1, 1, "98% F 2p"], [13.9, 75.3, 3, "74% F 2p"], [14.5, 78.6, 1, "89% F 2p"], [14.5, 88.0, 1, "96% F 2p"], [15.0, 72.6, 2, "76% F 2p, 20% Ru 4d"], [15.0, 83.8, 3, "95% F 2p"], [15.4, 65.1, 1, "63% Ru 4d, 24% F 2p"], [16.0, 65.6, 1, "49% F 2p, 30% N 2p"], [16.4, 64.4, 1, "39% F 2p, 34% Ru 4d"], [16.6, 71.2, 1, "53% Ru 4d, 47% F 2p"], [17.0, 67.0, 1, "35% Ru 4d, 34% F 2p"], [17.0, 73.0, 1, "53% F 2p, 28% Ru 4d"], [17.7, 74.0, 1, "50% F 2p, 33% Ru 4d"], [18.3, 38.8, 1, "59% N 2p, 27% H 1s"], [18.8, 43.8, 1, "49% N 2p, 20% H 1s"], [27.5, 52.3, 1, "64% N 2s, 29% H 1s"], [28.4, 53.6, 1, "65% N 2s, 28% H 1s"], [34.6, 107.0, 2, "93% F 2s"], [35.5, 108.1, 3, "95% F 2s"], [36.2, 105.6, 1, "88% F 2s"], [55.7, 60.8, 3, "98% Ru 4p", "DFT's"], [58.9, 60.9, 3, "99% Ru 4p", "DFT's"], [79.5, 37.8, 1, "98% Ru 4s", "DFT's"], [82.3, 37.8, 1, "98% Ru 4s", "DFT's"], [393.9, 601.4, 2, "100% N 1s", "DFT's"], [673.1, 1012.9, 6, "100% F 1s", "DFT's"]], "BEB_cross_section_Å²": {"12 eV": 0.06, "15 eV": 0.636, "20 eV": 2.7, "30 eV": 6.12, "50 eV": 9.53, "70 eV": 10.8, "100 eV": 11.3, "200 eV": 10.0, "500 eV": 6.46, "1000 eV": 4.07}, "its_peak": {"eV": 101, "Å²": 11.3}, "BEB_rate_coefficient_for_Maxwellian_electrons_m³_per_s": {"kT = 2 eV": 9.7e-17, "kT = 3 eV": 1.1e-15, "kT = 5 eV": 9.3e-15, "kT = 10 eV": 6e-14}, "agreement": "Its first level, at 10.98 eV, is 5% above ωB97M-V's vertical ionisation energy without its spin–orbit shift. Its peak is 22% above that on Hartree–Fock's levels, and its rate at kT = 3 eV is 75% above theirs."}, "in_ωB97M-V": {"dipole_moment_D": 4.61, "mean_polarisability_Å³": 8.26}, "atoms_in_ωB97X-D3(BJ)_Å": "Ru 0.000 0.000 0.000; F -0.542 -0.812 1.572; F -1.760 0.479 -0.449; F 0.679 0.773 -1.537; N 1.796 -0.481 0.458; H 2.035 -0.984 1.302; H 2.592 -0.253 -0.124", "notes_on_the_results": {"doubts": ["The singlet of RuF3(NH2) lies too close to its quintet to be sure of its spin.", "The triplet of RuF3(NH2) lies too close to its quintet to be sure of its spin.", "In ωB97M-V, RuF3(NH2)⁺ at the neutral's structure is a mixture of spins (⟨S²⟩ is 4.41, against 3.75 for a pure quartet), and no energy is corrected for that."]}, "run_times": ["ωB97X-D3(BJ) relaxations of a neutral species, with its vibrations, and its single points in four functionals and with spin–orbit coupling, and its ions at that structure, its Hartree–Fock orbitals and its dipole in small fields, in PySCF (7 atoms): 1,817 s on 4 vCPUs (Intel Xeon).", "ωB97X-D3(BJ) single points of a neutral and its cation, with the neutral's Hartree–Fock orbitals and G0W0 levels, in PySCF (7 atoms): 89 s on 4 vCPUs (Intel Xeon)."]}